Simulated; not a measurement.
{"formula": "ZnGeO3", "space_group": "C2/c", "property": "electronic permittivity and Born charges", "method": {"name": "HSE06 perturbation theory, with the ions held, on the structure from r²SCAN", "program": "dft", "known_error": "In our tests of HSE06 on 19 crystals without moments, the electronic permittivity was typically 2% from the measured one, and at worst 35% too low."}, "notes": ["The indices and the reflectance, at normal incidence, hold well below the gap and above the vibrations, and the polarisability is by Clausius and Mossotti's relation. A single permittivity is a mean over directions, and the single index and the reflectance follow from the mean electronic permittivity. The principal indices are listed lowest first, and the birefringence is their spread.", "Tensors have x along a and y in the plane of a and b, and a Born tensor is that of the atom at its site's listed position, with a row for each direction of the field. An element's sites are numbered in the structure's order.", "The structure's stability wasn't tested in HSE06.", "The remaining notes are on the crystal's structure and ground state.", "The gap in r²SCAN is typically 20 to 30% too narrow, by our tests."], "caution": "Some of these results are doubtful; see the notes after them.", "structure": {"cell": {"a": 9.75, "b": 9.071, "c": 5.186, "beta": 102.93}, "sites": [["Zn", "4e", 0, 0.0948, 0.25], ["Zn", "4e", 0, 0.7357, 0.25], ["Ge", "8f", 0.1997, 0.4074, 0.2804], ["O", "8f", 0.1165, 0.0895, 0.6337], ["O", "8f", 0.117, 0.2567, 0.1129], ["O", "8f", 0.1411, 0.4332, 0.5813]], "relaxed_in": "r²SCAN", "starting_structure": "a calculated one from the Alexandria database"}, "values": {"electronic_permittivity": 3.51, "refractive_index": 1.87, "principal_refractive_indices": [1.857, 1.859, 1.9], "birefringence": 0.043, "reflectance_below_the_gap": 0.092, "electronic_polarisability_Å3_per_formula_unit": 6.07, "electronic_permittivity_tensor": [[3.48, 0, 0.06], [0, 3.46, 0], [0.06, 0, 3.58]], "born_charges_e": [{"site": "Zn1", "mean": 2.47, "tensor": [[2.39, 0, 0.08], [0, 2.65, 0], [0.08, 0, 2.38]]}, {"site": "Zn2", "mean": 2.43, "tensor": [[2.45, 0, -0.05], [0, 2.29, 0], [0.03, 0, 2.53]]}, {"site": "Ge", "mean": 3.33, "tensor": [[3.31, 0.29, 0.1], [-0.19, 3.13, 0.14], [0.07, -0.1, 3.56]]}, {"site": "O1", "mean": -2.0, "tensor": [[-2.45, -0.03, -0.25], [0.12, -1.77, 0.04], [-0.25, 0.01, -1.78]]}, {"site": "O2", "mean": -1.83, "tensor": [[-1.65, -0.47, -0.26], [-0.4, -1.95, -0.29], [-0.22, -0.16, -1.88]]}, {"site": "O3", "mean": -1.95, "tensor": [[-1.63, -0.11, 0.39], [-0.12, -1.88, -0.51], [0.34, -0.58, -2.34]]}]}, "ground_state": {"method": "r²SCAN", "program": "dft", "energy_above_hull_meV_per_atom": 35, "magnetic_order": "none"}, "notes_on_the_results": {"notes": ["Those differ slightly, which adds to the error of any difference between the runs, and can by itself fail a check.", "The field's k-mesh was a little too coarse. So HSE06's response is corrected by two thirds of the change that r²SCAN shows from that mesh to a converged one, since HSE06's electronic permittivity changed by about that share in our tests. Uncorrected, the mean electronic permittivity is 3.49.", "The remaining notes are on the crystal's structure and ground state.", "The crystal's relaxation moved far from the starting structure.", "Another structure of this formula, one from the Materials Project in space group R-3, lies 19 meV per atom below the crystal."]}, "run_times": {"this_property": ["HSE06 single point (20 atoms, 24 k-points): 18 s on 16 vCPUs (AMD EPYC).", "HSE06 DFPT permittivity and Born charges with their ground state (20 atoms, 24 k-points): 16 min on 16 vCPUs (AMD EPYC).", "r²SCAN DFPT permittivity and Born charges with their ground state (20 atoms, 24 k-points): 58 s on 16 vCPUs (AMD EPYC).", "r²SCAN DFPT permittivity and Born charges with their ground state (20 atoms, 75 k-points, further k-points of its own for the field's response): 33 s on 16 vCPUs (AMD EPYC).", "Together these used 4.7 vCPU-hours."]}}